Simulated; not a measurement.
{"formula": "S", "space_group": "C2", "property": "orbital make-up of the electronic states", "method": {"name": "r²SCAN+rVV10, with Löwdin's projections of the states", "program": "our DFT code", "known_error": "In our tests on 61 crystals, our DFT code and VASP agreed within 0.05 eV on a centre and 1 point on a share nine times in ten, but another choice of orbitals often changes a share by 10 to 60% of itself, and typically moves a centre by 0.1 eV, or by 0.3 for an early metal's d and 0.7 for a metal's p."}, "notes": ["Our DFT code projects the states on free atoms' orbitals, made orthogonal by Löwdin's method, and our own script averages over energy, so counts and shares are approximate.", "A shell's centre is the mean energy of the middle 80% of its filled states, over all its element's atoms, and its marks are the means around their 10% and 90% points. Its count includes its share of the bonds, so a formally empty shell has one too.", "Energies are from the valence-band top, and states are counted down to −17 eV. A shell may have gaps between its marks, so its centre is a mean and needn't be a level. Weight in a distant band can pull a mark far out, and the centre too.", "The shares of the highest filled and the lowest empty state are means over any states that are degenerate with them. Those within 0.3 eV can differ, since a flatter band nearby can outweigh that state.", "The rest of the states lies in shells that aren't named, such as most elements' outer s, or in no orbital, as between the atoms.", "The remaining notes are on the crystal's structure and ground state.", "Another structure of this formula, a measured one (COD 9011362) in space group Fddd, made of separate S₈ molecules, lies 6 meV per atom below the crystal.", "The gap in r²SCAN+rVV10 is typically 20 to 30% too narrow, by our tests."], "structure": {"cell": {"a": 17.251, "b": 9.058, "c": 14.02, "beta": 113.27}, "sites": [["S", "2a", 0, 0, 0], ["S", "2b", 0, 0.2153, 0.5], ["S", "4c", 0.0175, 0.7124, 0.8535], ["S", "4c", 0.0225, 0.5082, 0.661], ["S", "4c", 0.0284, 0.2037, 0.2073], ["S", "4c", 0.0382, 0.0404, 0.3141], ["S", "4c", 0.0473, 0.5605, 0.9722], ["S", "4c", 0.0492, 0.6651, 0.572], ["S", "4c", 0.053, 0.0812, 0.6284], ["S", "4c", 0.0577, 0.607, 0.2817], ["S", "4c", 0.0608, 0.1348, 0.9334], ["S", "4c", 0.1908, 0.4079, 0.8936], ["S", "4c", 0.191, 0.8816, 0.2424], ["S", "4c", 0.1938, 0.9333, 0.5429], ["S", "4c", 0.2007, 0.4597, 0.2012], ["S", "4c", 0.2056, 0.9773, 0.8552], ["S", "4c", 0.2139, 0.3397, 0.6148], ["S", "4c", 0.2192, 0.5025, 0.5147], ["S", "4c", 0.2264, 0.819, 0.9684], ["S", "4c", 0.2381, 0.0285, 0.1666], ["S", "4c", 0.2407, 0.3141, 0.3244]], "relaxed_in": "r²SCAN+rVV10", "starting_structure": "a calculated one from the Materials Project"}, "values": {"filled_shells": {"S 3p": {"electrons_per_atom": 4.1, "centre_eV": -3.39, "lower_mark_eV": -9.2, "upper_mark_eV": -0.6}}, "shares_within_0.3_eV_of_the_valence_band_top_percent": {"S 3p": 96, "the rest": 4}, "shares_within_0.3_eV_of_the_conduction_band_bottom_percent": {"S 3p": 75, "the rest": 25}, "shares_of_the_highest_filled_state_percent": {"S 3p": 96, "the rest": 4}, "shares_of_the_lowest_empty_state_percent": {"S 3p": 74, "the rest": 26}}, "ground_state": {"method": "r²SCAN+rVV10", "program": "our DFT code", "energy_above_hull_meV_per_atom": 6, "magnetic_order": "none"}, "notes_on_the_results": {"notes": ["The remaining notes are on the crystal's structure and ground state.", "The crystal's relaxation began in space group P2 with 80 atoms in the primitive cell, and ended within 0.03 Å of the higher symmetry of space group C2."]}, "run_times": {"this_property": ["Our DFT code, r²SCAN+rVV10 single point with density of states (40 atoms, 4×4×4 k-mesh, 8×8×8 k-mesh for the density of states): 9.9 min on 16 vCPUs (AMD EPYC)."]}}